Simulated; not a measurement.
{"formula": "Si3N4", "space_group": "P31c", "property": "vacancy", "of": {"defect": "N vacancy", "site": ["N", "6c", 0.0034, 0.6852, 0.0386], "charge": 0}, "method": {"name": "r²SCAN supercell, relaxed in a fixed cell", "program": "dft", "known_error": "In 25 pure metals the vacancy's energy was 0.3 eV from the measured one on average and up to 1.1 eV off, and five vacancies other than O's in compounds with a gap were 0.2 to 1.1 eV too low; no alloy or metallic compound was checked, and of magnetic compounds only two oxides, whose O vacancies were 0.3 and 0.9 eV too high."}, "notes": ["It is in a supercell of 84 atoms that repeats every 9.6 Å.", "In the compound the chemical potential of N is at most its element's, and wherever it is lower, the vacancy costs less by as much.", "Only the neutral defect was calculated, though in a crystal with a gap a charged one may cost less.", "An element's sites are numbered in the order in which the structure lists them.", "The remaining notes are on the crystal's structure and ground state.", "The gap in r²SCAN is typically 20 to 30% too narrow, by our tests."], "structure": {"cell": {"a": 7.752, "c": 5.619}, "sites": [["Si", "6c", 0.082, 0.5125, 0], ["Si", "6c", 0.0863, 0.8328, 0.2922], ["N", "2a", 0, 0, 0.2928], ["N", "2b", "1/3", "2/3", 0.9445], ["N", "6c", 0.0034, 0.6852, 0.0386], ["N", "6c", 0.0455, 0.3902, 0.2727]], "relaxed_in": "r²SCAN", "starting_structure": "a calculated one from the Materials Project"}, "values": {"formation_energy_with_its_atom_put_in_its_element_eV": 5.81, "the_same_with_no_atom_moved_eV": 6.44, "element_as": "N₂ molecules", "change_of_net_moment_muB": 1.0}, "ground_state": {"method": "r²SCAN", "program": "dft", "energy_above_hull_meV_per_atom": 0, "magnetic_order": "none"}, "notes_on_the_results": {"notes": ["Of the sites that DFT relaxed, the cheapest is N3.", "Relaxing moves the nearest atoms: 3 Si by between 0.22 Å inwards and 0.07 Å outwards.", "The crystal's gap in r²SCAN is 5.34 eV, and the vacancy leaves 1.0 electrons in it, about 1.8 eV above the valence band, and 1.0 empty states in it, about 3.4 eV above the valence band, and 2.0 empty states in it, about 4.1 eV above the valence band, and 2.0 empty states in it, about 4.8 eV above the valence band.", "A learned potential (PET-OMat) gave DFT its first guesses. It also pushed the atoms around this vacancy to look for other minima, and the lowest that it reached in that way led DFT to the same energy as another starting structure. Also relaxed: N4, 0.19 eV higher (its largest move is Si's 0.26 Å and its highest filled level lies about 1.7 eV above the valence band); N1, 0.35 eV higher (its largest move is N's 0.09 Å and its highest filled level lies about 2.5 eV above the valence band); N2, 0.66 eV higher (its largest move is Si's 0.08 Å and its highest filled level lies about 3.3 eV above the valence band)."]}, "run_times": {"this_property": ["The learned potential PET-OMat, relaxations of a supercell with a vacancy (83 atoms, 4 defect positions): 69 s on 16 vCPUs (AMD EPYC).", "r²SCAN relaxation in a fixed cell, 11 runs (2×2×2 k-mesh): from 53 s (83 atoms, 5 steps) to 6.7 min (83 atoms, spin-polarised, 7 steps) on 16 vCPUs, summing to 37 min.", "r²SCAN single point, 15 runs (83 atoms, spin-polarised): from 25 s to 2.1 min (both of those: 2×2×2 k-mesh) on 16 vCPUs, summing to 16 min.", "r²SCAN single point, 2 runs (28 atoms): 6 s (24 k-points) and 11 s (81 k-points) on 4 vCPUs (AMD EPYC).", "Together these used 14 vCPU-hours.", "Its runs, timed or not, include those on the perfect crystal, but not any shared ones behind its element's energy."]}}